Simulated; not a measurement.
{"material": "amorphous SiO₂/largely crystalline HfO₂ with an oxide layer of 50% Mg and 50% V, at 3.6×10¹⁴ cations/cm²", "family": "thinner and thicker dipole layers between amorphous silica and largely crystalline hafnia", "design": {"dopant": "V", "codopant": "Mg", "share": 50, "cations": 4}, "added_cations_1e14_per_cm2": {"Mg": 1.81, "V": 1.81}, "method": "Learned potentials made this structure. NEP89 quenched the two films, and PET-MAD relaxed them, and then, with every mass set to 25 u, melted the middle of the stack at 5000 K, held it at 3200 K for 4.5 ps, cooled it to 1400 K in 9 ps and then to 100 K, and relaxed it. r²SCAN at 500 eV (PAW, Γ point, dipole correction) then relaxed it for up to 12 steps, towards 0.12 eV/Å. Atoms tagged 0 stayed where the potentials put them, and those tagged 2 moved as one body. The undoped stacks' and crystalline oxides' values were calculated beforehand in the DFT code, with the same PAW files. A threshold shift is the vacuum step of a blank, which is the same stack with a layer of HfO₂, less this stack's. The blank's layer has as many cations as this one. What HSE06 adds to the blank is taken from a blank with eight. No cell was tested for whether bonds still join the silica to the hafnia.", "check_against_measurements": "At this dose the method failed its check. With La, Al and Y, mean shifts from the blank were 0.165 V off, where predicting no shift gives 0.166, though the three came out in the measured order. From the stack with no layer, which wasn't the check's zero, they were 0.05 V off. The measured values were interpolated or scaled from other doses, and the other elements and quantities are unchecked at this one. Measured with Mg alone, in other stacks: −0.2 V (Ritzenthaler et al., ICICDT 2015) and −0.5 V (Sato et al., VLSI Symposium 2008), both at unknown doses. No measured shift was compared for V.", "limits": "There is no silicon channel, gate metal or fixed charge, and the layer was put at the interface by hand. The potentials have no explicit long-range electrostatics. PET-MAD's energies favour large dipoles more than r²SCAN's do, so it probably exaggerates differences between layers. The slab's free faces can set its gap. The melt's height is fixed by an assumed volume for each oxide, which the added thickness mostly repeats.", "note": "This is one small glass. Its step scatters from glass to glass by 0.6 to 1.2 V, depending on the layer, so only the mean of many is a prediction. A state's shares are as the DFT code divides it among the atoms, and another division would give other shares.", "zero_of_the_shifts": "The blank only adds HfO₂ to HfO₂, which should shift nothing, yet its vacuum step lies 0.21 ± 0.05 V from that of the stack with no layer, for an unknown cause. So the zero of these shifts is unsure by about that much, and those from the blank were mostly more negative than the measured ones. This layer's mean shift is negative from the blank and positive from the stack with no layer, so the calculation doesn't show which way it moves a threshold.", "threshold_shift_of_all_cells_V": {"mean": -0.188, "standard_error": 0.069, "cells": 125, "mean_from_the_stack_with_no_layer": 0.022}, "r2SCAN": {"vacuum_step_hafnia_less_silica_eV": -0.474, "slab_gap_eV": 1.571, "highest_filled_state_shares": {"O": 0.95, "Si": 0.0, "Hf": 0.05, "Mg": 0.0, "V": 0.0}, "lowest_empty_state_shares": {"O": 0.26, "Si": 0.01, "Hf": 0.02, "Mg": 0.0, "V": 0.71}, "threshold_shift_V": -0.218, "largest_force_left_eV_per_angstrom": 0.096, "dopants": {"Mg": {"effective_coordination_number": 4.19, "oxygen_bond_angstrom": 2.014, "share_of_its_oxygens_on_Si": 0.67, "share_of_its_oxygens_on_Hf": 0.78}, "V": {"effective_coordination_number": 4.14, "oxygen_bond_angstrom": 1.75, "share_of_its_oxygens_on_Si": 0.44, "share_of_its_oxygens_on_Hf": 0.67}}, "Si_O_Si_bridges": 39, "oxygens_on_one_Si": 18, "O_O_bonds": 0}, "structure_from_the_learned_potentials": {"cell_angstrom": [10.5, 10.5, 28.0], "elements": "O Si O O Si O O O O O O O Si Si O O Si Si O O Si O O O O O O Si Si O Si Si O Si Si Si O Si O O O Si Si O O O O O Si Si O O Si Si O O O O O O Si O O O O Si O O O O Si O O O O Hf O O Hf O O O O O O O Hf O O O O O O Hf O O O O Hf O O O Hf Hf O O Hf Hf O O O O O O O O Hf O Hf O Hf Hf O Hf O Hf O Hf O Hf Hf O Hf O O Hf O Hf Hf O O Hf O Hf O Mg O O V O O O Mg O V", "tags": "11101010001001110000010010011111101100010101111100010010000101001011001012222211221111222121212211221211112221111112122212222121211121212221121111111111111", "positions_angstrom": [[3.092, 5.406, 10.721], [0.715, 8.097, 10.929], [0.044, 1.571, 10.112], [10.174, 3.996, 5.314], [5.435, 2.645, 11.266], [6.128, 1.006, 5.792], [5.855, 1.356, 10.41], [4.032, 7.667, 8.416], [0.287, 7.834, 7.63], [8.171, 8.088, 7.98], [3.463, 9.473, 13.309], [9.475, 1.37, 5.706], [5.433, 10.312, 6.687], [3.32, 4.156, 9.68], [10.012, 8.608, 9.947], [8.775, 0.679, 11.931], [9.619, 8.668, 8.38], [2.504, 10.096, 6.948], [2.319, 4.42, 5.693], [2.261, 8.677, 6.146], [0.765, 8.012, 6.086], [6.731, 7.247, 9.978], [1.303, 0.606, 6.575], [10.314, 9.224, 5.475], [6.404, 9.086, 12.035], [5.412, 8.695, 6.369], [7.575, 3.194, 5.616], [3.645, 5.911, 12.193], [1.902, 9.509, 13.408], [4.753, 3.598, 10.186], [5.705, 8.001, 11.024], [8.965, 1.38, 10.475], [10.396, 4.268, 9.858], [4.936, 7.294, 7.111], [1.952, 3.002, 15.772], [0.629, 3.02, 10.602], [6.409, 2.52, 7.919], [6.594, 1.3, 8.98], [6.242, 6.45, 7.559], [2.183, 3.074, 10.129], [8.523, 5.543, 8.538], [9.514, 6.802, 12.679], [10.264, 0.127, 6.359], [8.07, 0.731, 9.328], [0.126, 3.17, 12.154], [1.099, 9.193, 12.034], [4.926, 6.854, 11.881], [9.479, 9.051, 16.642], [9.132, 2.937, 6.023], [0.816, 5.0, 5.946], [6.099, 10.469, 8.169], [2.082, 7.834, 10.119], [6.217, 2.586, 6.293], [9.75, 4.507, 8.412], [8.399, 5.731, 12.296], [9.269, 3.171, 7.627], [0.504, 5.069, 7.545], [4.152, 6.164, 6.235], [0.719, 6.55, 5.382], [4.493, 9.003, 10.436], [3.755, 4.588, 6.466], [1.443, 4.46, 15.341], [2.544, 9.824, 8.54], [3.454, 4.271, 8.029], [0.265, 6.703, 11.646], [7.463, 6.754, 8.551], [4.228, 4.586, 13.058], [8.308, 2.869, 10.519], [3.888, 0.28, 6.546], [4.923, 3.544, 5.967], [3.264, 8.646, 9.41], [9.679, 10.195, 7.822], [7.744, 8.313, 14.904], [2.762, 2.508, 20.666], [0.036, 2.5, 20.86], [4.166, 7.75, 21.156], [2.794, 0.751, 22.617], [8.046, 0.752, 22.617], [8.407, 9.415, 18.43], [9.116, 4.224, 18.968], [0.03, 5.997, 20.865], [8.04, 4.251, 22.631], [4.16, 4.439, 19.027], [0.188, 6.846, 16.549], [6.439, 3.406, 12.247], [7.319, 0.394, 16.877], [9.413, 4.247, 21.156], [2.79, 4.249, 22.626], [0.355, 0.745, 22.675], [2.584, 6.479, 13.258], [2.754, 5.994, 20.669], [4.395, 9.632, 16.644], [8.003, 5.994, 20.67], [9.867, 5.96, 18.272], [8.013, 2.51, 20.67], [0.037, 9.495, 20.857], [9.133, 0.4, 14.666], [9.444, 7.766, 19.034], [1.504, 2.499, 22.248], [8.043, 7.748, 22.621], [1.186, 5.361, 18.463], [5.602, 7.754, 22.686], [4.322, 2.579, 18.401], [8.438, 3.793, 12.242], [0.761, 1.919, 15.766], [8.636, 2.767, 16.628], [4.166, 4.251, 21.155], [6.755, 2.503, 22.253], [5.283, 9.499, 20.864], [3.079, 2.631, 14.559], [6.817, 8.518, 17.784], [1.315, 8.641, 14.74], [8.307, 6.351, 16.731], [2.936, 2.884, 17.05], [1.569, 10.021, 17.396], [0.352, 7.748, 22.681], [3.01, 5.957, 18.429], [5.606, 0.751, 22.678], [9.418, 7.746, 21.153], [5.599, 4.251, 22.684], [6.254, 9.418, 16.124], [4.172, 0.753, 21.152], [2.791, 7.748, 22.623], [6.75, 6.0, 22.256], [5.287, 2.504, 20.863], [7.63, 1.8, 15.307], [5.279, 6.002, 20.869], [3.259, 9.561, 18.241], [2.76, 9.498, 20.667], [1.675, 6.447, 15.103], [8.025, 9.794, 13.196], [9.059, 0.778, 18.972], [1.503, 9.495, 22.248], [3.031, 6.493, 16.506], [8.012, 9.498, 20.668], [0.479, 10.32, 15.778], [0.349, 4.246, 22.682], [9.423, 0.747, 21.15], [6.753, 9.5, 22.25], [4.084, 0.704, 19.021], [6.2, 2.67, 18.021], [1.499, 5.995, 22.252], [6.408, 0.138, 14.275], [8.118, 2.525, 18.479], [3.741, 7.748, 18.972], [10.385, 1.841, 13.676], [9.944, 6.59, 14.263], [5.774, 2.858, 14.904], [4.529, 3.063, 13.798], [4.507, 1.861, 12.426], [1.243, 0.416, 13.894], [9.035, 8.307, 12.542], [4.982, 10.35, 12.738], [8.656, 2.877, 13.945], [9.089, 7.415, 15.759]]}, "structure_after_r2SCAN": {"cell_angstrom": [10.5, 10.5, 28.0], "elements": "O Si O O Si O O O O O O O Si Si O O Si Si O O Si O O O O O O Si Si O Si Si O Si Si Si O Si O O O Si Si O O O O O Si Si O O Si Si O O O O O O Si O O O O Si O O O O Si O O O O Hf O O Hf O O O O O O O Hf O O O O O O Hf O O O O Hf O O O Hf Hf O O Hf Hf O O O O O O O O Hf O Hf O Hf Hf O Hf O Hf O Hf O Hf Hf O Hf O O Hf O Hf Hf O O Hf O Hf O Mg O O V O O O Mg O V", "tags": "11101010001001110000010010011111101100010101111100010010000101001011001012222211221111222121212211221211112221111112122212222121211121212221121111111111111", "positions_angstrom": [[3.109, 5.486, 10.704], [0.718, 8.179, 10.944], [0.049, 1.656, 10.089], [10.174, 3.996, 5.314], [5.45, 2.735, 11.232], [6.128, 1.006, 5.792], [5.842, 1.409, 10.405], [4.032, 7.667, 8.416], [0.287, 7.834, 7.63], [8.171, 8.088, 7.98], [3.436, 9.669, 13.262], [9.475, 1.37, 5.706], [5.433, 10.312, 6.687], [3.333, 4.222, 9.679], [10.014, 8.631, 9.94], [8.766, 0.841, 11.921], [9.619, 8.668, 8.38], [2.504, 10.096, 6.948], [2.319, 4.42, 5.693], [2.261, 8.677, 6.146], [0.765, 8.012, 6.086], [6.735, 7.282, 9.972], [1.303, 0.606, 6.575], [10.314, 9.224, 5.475], [6.402, 9.202, 11.981], [5.412, 8.695, 6.369], [7.575, 3.194, 5.616], [3.631, 6.045, 12.17], [1.873, 9.719, 13.347], [4.78, 3.685, 10.15], [5.722, 8.083, 11.001], [8.965, 1.479, 10.445], [10.419, 4.34, 9.853], [4.936, 7.294, 7.111], [1.878, 3.258, 15.702], [0.651, 3.09, 10.596], [6.409, 2.52, 7.919], [6.594, 1.3, 8.98], [6.242, 6.45, 7.559], [2.21, 3.138, 10.153], [8.523, 5.543, 8.538], [9.448, 6.964, 12.687], [10.264, 0.127, 6.359], [8.072, 0.755, 9.337], [0.128, 3.285, 12.124], [1.087, 9.345, 11.978], [4.934, 6.961, 11.876], [9.395, 9.353, 16.578], [9.132, 2.937, 6.023], [0.816, 5.0, 5.946], [6.099, 10.469, 8.169], [2.086, 7.867, 10.15], [6.217, 2.586, 6.293], [9.75, 4.507, 8.412], [8.363, 5.87, 12.275], [9.269, 3.171, 7.627], [0.504, 5.069, 7.545], [4.152, 6.164, 6.235], [0.719, 6.55, 5.382], [4.501, 9.061, 10.396], [3.755, 4.588, 6.466], [1.366, 4.71, 15.265], [2.544, 9.824, 8.54], [3.454, 4.271, 8.029], [0.245, 6.826, 11.713], [7.463, 6.754, 8.551], [4.239, 4.733, 13.029], [8.305, 2.967, 10.432], [3.888, 0.28, 6.546], [4.923, 3.544, 5.967], [3.265, 8.654, 9.407], [9.679, 10.195, 7.822], [7.66, 8.53, 14.863], [2.632, 2.999, 20.591], [-0.093, 2.991, 20.786], [4.037, 8.24, 21.081], [2.665, 1.242, 22.542], [7.916, 1.243, 22.542], [8.267, 9.85, 18.351], [9.047, 4.686, 18.894], [-0.1, 6.487, 20.79], [7.91, 4.742, 22.557], [4.09, 4.897, 18.948], [0.147, 7.176, 16.523], [6.462, 3.496, 12.195], [7.228, 0.638, 16.772], [9.284, 4.738, 21.081], [2.661, 4.739, 22.552], [0.226, 1.236, 22.601], [2.573, 6.643, 13.213], [2.624, 6.485, 20.594], [4.3, 10.033, 16.603], [7.874, 6.485, 20.596], [9.848, 6.423, 18.306], [7.883, 3.001, 20.596], [-0.093, 9.986, 20.782], [9.086, 0.613, 14.614], [9.37, 8.257, 18.979], [1.374, 2.99, 22.174], [7.913, 8.238, 22.547], [1.151, 5.773, 18.44], [5.472, 8.245, 22.611], [4.261, 3.032, 18.338], [8.442, 3.934, 12.153], [0.707, 2.151, 15.677], [8.556, 3.043, 16.542], [4.037, 4.742, 21.081], [6.625, 2.993, 22.178], [5.153, 9.99, 20.789], [2.986, 2.824, 14.483], [6.705, 8.855, 17.75], [1.263, 8.865, 14.67], [8.241, 6.694, 16.786], [2.87, 3.21, 16.971], [1.464, 10.34, 17.351], [0.222, 8.239, 22.606], [2.952, 6.408, 18.362], [5.476, 1.242, 22.604], [9.288, 8.236, 21.078], [5.47, 4.742, 22.61], [6.126, 9.667, 16.063], [4.042, 1.244, 21.077], [2.661, 8.238, 22.548], [6.62, 6.491, 22.181], [5.158, 2.994, 20.788], [7.582, 2.034, 15.241], [5.15, 6.493, 20.795], [3.166, 10.024, 18.21], [2.631, 9.989, 20.593], [1.604, 6.688, 15.042], [7.987, 9.96, 13.179], [8.92, 1.23, 18.89], [1.373, 9.986, 22.173], [2.976, 6.798, 16.407], [7.883, 9.989, 20.594], [0.425, 10.551, 15.703], [0.219, 4.737, 22.607], [9.294, 1.238, 21.076], [6.623, 9.99, 22.175], [3.985, 1.178, 18.959], [6.134, 3.055, 17.939], [1.369, 6.486, 22.178], [6.35, 0.334, 14.177], [8.051, 2.996, 18.412], [3.638, 8.216, 18.898], [10.344, 2.032, 13.644], [9.848, 6.804, 14.276], [5.694, 3.036, 14.873], [4.459, 3.203, 13.758], [4.468, 2.012, 12.382], [1.211, 0.628, 13.805], [8.992, 8.473, 12.503], [4.964, 10.489, 12.633], [8.626, 3.076, 13.869], [9.023, 7.704, 15.764]]}, "run_times": ["melt and quench of 2 cells with the learned potential PET-MAD, 64 runs (155 atoms): 1,816 to 5,618 s each on 4 vCPUs (AMD EPYC, Intel Xeon).", "r²SCAN relaxation, 128 runs (155 atoms): 90 to 798 s each on 16 vCPUs (AMD EPYC, Intel Xeon).", "HSE06 single point, 4 runs (155 atoms): 434 to 780 s each on 16 vCPUs (AMD EPYC)."]}